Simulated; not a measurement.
{"formula": "Zr3AuAl3", "space_group": "Cmcm", "property": "Mössbauer parameters", "of": {"nucleus": "197Au"}, "method": {"name": "r²SCAN", "program": "dft", "known_error": "Those of linear gold(I) were 11 to 38% too small, and those of square-planar gold(III) up to 1.9 mm/s off, most of all where the measured one is near zero."}, "notes": ["Spin–orbit coupling is left out, which can move the gradients at and beside Au. In our tests it moved some heavy elements' by next to nothing, and Bi's in Bi₂Se₃ by over half.", "The line was fitted to shifts from −1.47 to +2.45 mm/s, so one outside that range may be further off."], "values": {"sites": {"Au": {"isomer_shift_mm_per_s": null, "quadrupole_splitting_mm_per_s": -0.7, "Vzz_1e21_V_per_m2": -6.51, "asymmetry": 0.29, "Vzz_axis": "at 90° to its shortest bond (to Al)"}}}, "structure": {"cell": {"a": 3.818, "b": 10.451, "c": 13.51}, "sites": [["Zr", "4c", 0, 0.0015, 0.25], ["Zr", "8f", 0, 0.2969, 0.5987], ["Au", "4a", 0, 0, 0], ["Al", "4c", 0, 0.2731, 0.25], ["Al", "8f", 0, 0.4173, 0.1002]], "relaxed_in": "r²SCAN", "starting_structure": "a calculated one from the Alexandria database"}, "ground_state": {"method": "r²SCAN", "program": "dft", "energy_above_hull_meV_per_atom": 79, "magnetic_order": "none"}, "notes_on_the_results": {"notes": ["The parameters are for atoms at rest. Velocities are for the γ ray of 77.3 keV. The splitting has the sign of eQVzz, for the ground level's tabulated quadrupole moment Q of +547 mb (Stone, IAEA, INDC(NDS)-0833, 2021).", "At Au the isomer shift comes out as +4.43 mm/s.", "By Löwdin's projections in the DFT code, Au's d orbitals hold 9.49 electrons, and dxy + dx²−y² − (dxz + dyz)/2 − dz² is −0.06, with z along the axis of Vzz. These counts move charge from anions to cations, so they compare only between sites with like neighbours, and to about 0.03 electron. A positive imbalance makes Vzz more positive, but uneven p orbitals, which aren't counted, often outweigh it.", "The isomer shift is against a source in Pt, from the density at the nucleus by a straight line that is fitted to the measured shifts of 12 sites. It misses those by nearly a fifth of their range, so the shift isn't given as a value."]}, "run_times": {"this_property": ["r²SCAN single point with electric field gradients (14 atoms, 768 k-points): 58 s on 4 vCPUs (Intel Xeon).", "r²SCAN single point with electric field gradients on a coarser k-mesh as a check (14 atoms, 450 k-points): 66 s on 4 vCPUs (Intel Xeon).", "r²SCAN single point (14 atoms, 450 k-points): 14 s on 16 vCPUs (AMD EPYC).", "Together these used 12 vCPU-minutes."]}}